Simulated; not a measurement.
{"formula": "SrMnGe2S6", "space_group": "C2/c", "property": "refractive index and optical absorption", "method": {"name": "r²SCAN+rVV10 by independent particles, moved to HSE06's gap, without excitons, local fields, phonons or spin–orbit coupling", "program": "dft", "known_error": "We have no test on magnets, and in our tests on 54 other crystals with direct gaps over 1.2 eV, it missed the refractive index measured below the gap by 3% on average."}, "notes": ["In a magnet one shift for all transitions is crude, and those within an ion's own shell, which colour many such crystals, are missing.", "The onsets share the error of HSE06's gap. In our tests on eight chalcogenides of divalent manganese, HSE06 missed the measured gap by 0.3 eV on average, and was about 1 eV too narrow in the one oxide.", "The remaining notes are on the crystal's structure and ground state.", "Without a U, the gap in r²SCAN+rVV10 of a compound with moments on an open d shell can be several times too narrow.", "r²SCAN+rVV10 can choose the wrong magnetic order, or give one to a crystal that really has none."], "structure": {"cell": {"a": 12.637, "b": 12.204, "c": 6.786, "beta": 109.22}, "sites": [["Sr", "4e", 0, 0.1241, 0.25], ["Mn", "4e", 0, 0.7651, 0.25], ["Ge", "8f", 0.198, 0.4262, 0.2104], ["S", "8f", 0.1171, 0.0793, 0.6883], ["S", "8f", 0.1334, 0.2661, 0.081], ["S", "8f", 0.1324, 0.4345, 0.4862]], "relaxed_in": "r²SCAN+rVV10", "starting_structure": "a calculated one from the Alexandria database"}, "values": {"refractive_index_at_long_wavelengths": 2.35, "electronic_permittivity": 5.52, "refractive_index_at_589_nm": 2.52, "refractive_index_at_589_nm_by_polarisation": {"along b": 2.48, "perpendicular to the bc plane": 2.5, "along c": 2.59}, "birefringence_at_long_wavelengths": 0.081, "birefringence_at_589_nm": 0.113, "abbe_number": 8.1, "onset_of_direct_absorption_at_1_per_μm_eV": 2.86, "onset_above_band_gap_eV": 0.0, "onset_of_direct_absorption_at_10_per_μm_eV": 2.97, "direct_absorption_at_589_nm_per_μm": 0, "efficiency_of_an_ideal_solar_cell_0.5_μm_thick_by_direct_absorption_percent": 6.2}, "ground_state": {"method": "r²SCAN+rVV10", "program": "dft", "energy_above_hull_meV_per_atom": 109, "magnetic_order": "antiferromagnetic"}, "notes_on_the_results": {"notes": ["Every transition is moved up by 0.67 eV, which makes the least direct gap 2.86 eV, as in HSE06. That is also its band gap.", "The transition across r²SCAN+rVV10's least direct gap, at Γ, is allowed: its Kane energy 2|p|²/m is 1.31 eV, as a mean over polarisations.", "The polarisations' onsets lie close together: their spread, from where one reaches 1 per μm to where all do, is 0.04 eV.", "Up to 10 eV, the mean ε₂, smoothed by 0.1 eV, has a peak of 7.0 at 6.9 eV.", "Sunlight (AM1.5G) offers 2.7 mA/cm² above the band gap of 2.86 eV, of which a film 500 nm thick on a mirror, with no reflection at its front, absorbs 2.6. With only the radiative loss of a perfect absorber with that gap, a film's efficiency would be 6.2%."]}, "run_times": {"this_property": ["HSE06 single point with band energies (20 atoms, 18 k-points, bands at 6 k-points, spin-polarised): 86 s on 16 vCPUs (AMD EPYC).", "r²SCAN+rVV10 single point with independent-particle optics (20 atoms, 75 k-points, 199 bands, k·p interpolation between the k-points, spin-polarised): 2.4 min on 16 vCPUs (AMD EPYC).", "r²SCAN+rVV10 single point with independent-particle optics (20 atoms, 75 k-points, 1 k-point for the optics, 55 empty bands, spin-polarised): 87 s on 16 vCPUs (AMD EPYC).", "Together these used 84 vCPU-minutes."]}}